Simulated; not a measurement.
{"formula": "Ba2FeO3F", "space_group": "P4/nmm", "property": "phonon spectrum", "method": {"name": "harmonic phonons by finite displacements in r²SCAN+U", "program": "The DFT code for the forces and phonopy 4.13 for the interpolation, with our own scripts for the force constants and sums", "known_error": "In our tests of r²SCAN on magnetic insulators, mostly with a U, the highest optical frequency at Γ, without any longitudinal shift, was typically 1% from the measured one and at worst 35% (17 crystals), and the entropy, which lacks the spins' part, up to 22% too low (4)."}, "notes": ["The force constants are from frozen waves at 6 distinct wavevectors, on a superlattice that is at least 7 Å across.", "Its magnetic state has less symmetry than its space group, as has any distortion that comes with it, which can split modes, and where it makes two kinds of one named point, the softer is listed.", "The LO–TO splitting is from Born charges and ε∞ found by perturbation theory with PBEsol+U, on the crystal as relaxed in PBEsol+U, with a U of 3.5 eV on Fe, so the longitudinal modes and the highest frequency are less sure than the rest.", "The optical frequencies at Γ are without the shift of the longitudinal modes.", "On a superlattice under 10 Å across the displacements may be off by 5% or more, since it has few of the long waves on which they rest.", "The sums over the modes are given whether or not the crystal survives to each temperature, and leave out anharmonicity, thermal expansion and the spins' part.", "An instability between the calculated wavevectors could be missed, as could a weak one to a uniform strain.", "The Debye temperature is that of a Debye spectrum with the same mean frequency, and can lie far from the usual one, which rests on the sound waves.", "The dispersion's lines are in the reciprocal axes of the conventional cell, and run from Γ up to the wave that doubles the primitive cell. A point with * is interpolated, which is least sure for the lowest branches, and can make a real mode imaginary. At ζ = 0 the longitudinal modes have their shift for that direction. On a superlattice under 10 Å across, a low mode with * can be off by half or more, as one was in our test of HfVGe. The moments make some equivalent directions unlike. Each line is only one of those, and its indices don't say which.", "The remaining notes are on the crystal's structure and ground state.", "In our tests on oxides, the gap in r²SCAN with a U missed measured ones by 0.5 eV on average, and was about as often too wide as too narrow.", "r²SCAN+U can choose the wrong magnetic order, or give one to a crystal that really has none."], "structure": {"origin_choice": 2, "cell": {"a": 3.977, "c": 14.068}, "sites": [["Ba", "2c", 0.25, 0.25, 0.1044], ["Ba", "2c", 0.25, 0.25, 0.3773], ["Fe", "2c", 0.25, 0.25, 0.7738], ["O", "2c", 0.25, 0.25, 0.9098], ["O", "4f", 0.75, 0.25, 0.25], ["F", "2c", 0.25, 0.25, 0.572]], "relaxed_in": "r²SCAN+U (U = 2.5 eV on Fe)", "starting_structure": "a calculated one from the Open Quantum Materials Database"}, "values": {"has_imaginary_modes": false, "highest_frequency_cm-1": 628, "optical_frequencies_at_gamma_cm-1": [43, 43, 80, 80, 93, 93, 96, 117, 135, 135, 151, 151, 154, 169, 169, 171, 171, 176, 183, 225, 234, 247, 247, 254, 254, 264, 265, 286, 286, 286, 286, 421, 450, 480, 480, 480, 480, 571, 577], "highest_longitudinal_frequency_at_gamma_cm-1": 607, "frequencies_at_zone_boundary_cm-1": {"Z": [24, 24, 31, 31, 50, 62, 86, 86, 89, 89, 135, 135, 140, 151, 151, 152, 168, 168, 171, 171, 184, 195, 229, 247, 247, 254, 254, 264, 264, 286, 286, 286, 286, 306, 451, 457, 480, 480, 480, 480, 577, 612], "X": [82, 82, 91, 91, 94, 94, 100, 100, 111, 111, 140, 140, 148, 148, 155, 155, 185, 185, 189, 189, 191, 191, 241, 241, 277, 277, 285, 285, 330, 330, 349, 349, 380, 380, 428, 428, 445, 445, 482, 482, 581, 581], "R": [82, 82, 94, 94, 96, 96, 96, 96, 110, 110, 138, 138, 148, 148, 160, 160, 185, 185, 188, 188, 191, 191, 241, 241, 277, 277, 285, 285, 330, 330, 349, 349, 381, 381, 428, 428, 445, 445, 482, 482, 581, 581], "M": [96, 96, 101, 101, 111, 111, 117, 117, 121, 121, 127, 127, 132, 132, 177, 177, 179, 179, 190, 190, 208, 208, 209, 209, 238, 238, 306, 306, 306, 306, 311, 311, 327, 327, 331, 331, 458, 459, 490, 490, 628, 628], "A": [97, 97, 100, 100, 108, 108, 118, 118, 122, 122, 126, 126, 132, 132, 176, 176, 179, 179, 190, 190, 208, 208, 209, 209, 238, 238, 306, 306, 306, 306, 311, 311, 327, 327, 331, 331, 458, 458, 490, 490, 628, 628]}, "dispersion_cm-1": {"(ζ, 0, 0)": {"ζ = 0": [0, 0, 0, 43, 43, 80, 81, 93, 93, 96, 117, 135, 145, 151, 151, 154, 169, 171, 171, 176, 179, 183, 225, 234, 247, 253, 254, 254, 264, 265, 286, 286, 286, 418, 421, 450, 480, 480, 480, 543, 571, 577], "ζ = 1/4*": [58, 64, 70, 74, 84, 87, 92, 98, 98, 117, 125, 126, 140, 150, 150, 151, 175, 178, 179, 182, 188, 209, 212, 224, 257, 258, 263, 267, 307, 311, 312, 313, 391, 401, 410, 425, 467, 467, 478, 515, 578, 586], "ζ = 1/2": [82, 82, 91, 91, 94, 94, 100, 100, 111, 111, 140, 140, 148, 148, 155, 155, 185, 185, 189, 189, 191, 191, 241, 241, 277, 277, 285, 285, 330, 330, 349, 349, 380, 380, 428, 428, 445, 445, 482, 482, 581, 581]}, "(ζ, ζ, 0)": {"ζ = 0": [0, 0, 0, 43, 43, 80, 81, 93, 93, 96, 117, 135, 145, 151, 151, 154, 169, 171, 171, 176, 179, 183, 225, 234, 247, 253, 254, 254, 264, 265, 286, 286, 286, 418, 421, 450, 480, 480, 480, 543, 571, 577], "ζ = 1/4*": [72, 78, 78, 90, 92, 101, 102, 103, 113, 116, 117, 126, 135, 143, 165, 166, 178, 185, 194, 202, 205, 216, 219, 232, 238, 242, 289, 291, 292, 299, 310, 313, 376, 384, 407, 408, 430, 444, 494, 507, 602, 607], "ζ = 1/2": [96, 96, 101, 101, 111, 111, 117, 117, 121, 121, 127, 127, 132, 132, 177, 177, 179, 179, 190, 190, 208, 208, 209, 209, 238, 238, 306, 306, 306, 306, 311, 311, 327, 327, 331, 331, 458, 459, 490, 490, 628, 628]}, "(0, 0, ζ)": {"ζ = 0": [0, 0, 0, 43, 43, 80, 80, 93, 93, 96, 123, 135, 135, 151, 151, 154, 169, 169, 171, 171, 183, 204, 225, 247, 247, 254, 254, 264, 265, 286, 286, 286, 286, 306, 450, 453, 480, 480, 480, 480, 577, 607], "ζ = 1/4*": [14, 14, 28, 39, 39, 82, 82, 82, 91, 91, 132, 135, 135, 151, 151, 153, 168, 168, 171, 171, 183, 200, 227, 247, 247, 254, 254, 264, 265, 286, 286, 286, 286, 306, 450, 455, 480, 480, 480, 480, 577, 610], "ζ = 1/2": [24, 24, 31, 31, 50, 62, 86, 86, 89, 89, 135, 135, 140, 151, 151, 152, 168, 168, 171, 171, 184, 195, 229, 247, 247, 254, 254, 264, 264, 286, 286, 286, 286, 306, 451, 457, 480, 480, 480, 480, 577, 612]}}, "density_of_states": {"bin_width_cm-1": 40, "percent_of_modes": [0, 4, 19, 12, 14, 9, 7, 8, 6, 4, 4, 4, 4, 0, 3, 2]}, "mean_frequency_cm-1": 246, "mean_frequency_by_element_cm-1": {"Ba": 112, "Fe": 254, "O": 358, "F": 171}, "debye_temperature_of_the_mean_frequency_K": 473, "widest_gap_cm-1": 22, "branch_groups": [{"branches": 40, "range_cm-1": [0, 543], "kinetic_energy_percent": {"O": 40, "Ba": 30, "F": 15, "Fe": 15}}, {"branches": 2, "range_cm-1": [565, 628], "kinetic_energy_percent": {"O": 94}}], "zero_point_energy_meV_per_atom": 45.8, "vibrational_free_energy_meV_per_atom": {"50 K": 45, "100 K": 43, "200 K": 29, "298 K": 5, "600 K": -107, "1000 K": -313}, "vibrational_entropy_J_per_K_mol_atoms": {"50 K": 2.2, "100 K": 8.0, "200 K": 18.8, "298 K": 26.9, "600 K": 43.0, "1000 K": 55.5}, "isochoric_heat_capacity_J_per_K_mol_atoms": {"50 K": 5.0, "100 K": 11.9, "200 K": 18.9, "298 K": 21.7, "600 K": 24.0, "1000 K": 24.6}, "isochoric_specific_heat_at_298_K_J_per_g_K": 0.382, "mean_on_site_force_constant_N_per_m": {"Ba": 118, "Fe": 250, "O": 137, "F": 36}, "rms_displacement_along_one_axis_at_298_K_Å": {"Ba": 0.079, "Fe": 0.071, "O": 0.088, "F": 0.129}, "rms_displacement_along_one_axis_at_0_K_Å": {"Ba": 0.035, "Fe": 0.039, "O": 0.059, "F": 0.075}, "rms_displacement_by_axis_at_298_K_Å": {"Ba": {"c": 0.077, "perpendicular to c": 0.08}, "Fe": {"c": 0.078, "perpendicular to c": 0.067}, "O": {"c": 0.094, "perpendicular to c": 0.085}, "F": {"c": 0.117, "perpendicular to c": 0.135}}}, "ground_state": {"method": "r²SCAN+U", "program": "dft", "energy_above_hull_meV_per_atom": 0, "magnetic_order": "antiferromagnetic"}, "notes_on_the_results": {"notes": ["The zone's boundary is listed only where a wave doubles the cell. The softest mode there has 70% of its kinetic energy on Ba, 15% on Fe and 13% on O, and moves the atoms mostly perpendicular to c.", "The forces are those of its calculated antiferromagnetic order at 0 K."]}, "run_times": {"this_property": ["r²SCAN+U single point, 58 runs (spin-polarised): from 21 s (28 atoms, 60 k-points) to 1.7 min (56 atoms, 30 k-points) on 16 vCPUs, summing to 43 min.", "PBEsol+U single point (28 atoms, 32 k-points, spin-polarised): 19 s on 4 vCPUs (AMD EPYC).", "PBEsol+U single point (28 atoms, 100 k-points, spin-polarised): 16 s on 16 vCPUs (AMD EPYC).", "PBEsol+U relaxation (28 atoms, 32 k-points, spin-polarised, 7 steps): 27 s on 16 vCPUs (AMD EPYC).", "PBEsol+U single point with band energies, 2 runs (28 atoms, 100 k-points, spin-polarised): 32 s (bands at 34 k-points) and 37 s (bands at 62 k-points) on 16 vCPUs (AMD EPYC).", "PBEsol+U DFPT permittivity and Born charges with their ground state (28 atoms, 32 k-points, further k-points of its own for the field's response, spin-polarised): 54 s on 16 vCPUs (AMD EPYC).", "phonopy, phonon spectrum and thermal properties from given force constants (14 atoms): 3 s on 4 vCPUs (AMD EPYC).", "phonopy, phonon density of states from given force constants (14 atoms): 2 s on 4 vCPUs (AMD EPYC).", "phonopy, phonon dispersion from given force constants (14 atoms): 2 s on 4 vCPUs (AMD EPYC).", "Together these used 12 vCPU-hours."]}}